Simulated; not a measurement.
{"formula": "CaO", "space_group": "Fm-3m", "property": "the electronic permittivity and Born charges in a chosen functional, on the same structure", "method": {"name": "the electrons' response, starting from the crystal as relaxed in r²SCAN", "program": "our DFT code", "settings": {"functional": "r2scan"}, "run_in": "r²SCAN", "as_run": ["Our DFT code calculated the response to a field by perturbation theory in r²SCAN, on the structure from r²SCAN."], "by_quantity": ["birefringence: r²SCAN, on the structure from r²SCAN, of the electrons alone, at long wavelengths; in size", "electronic permittivity: r²SCAN, on the structure from r²SCAN", "refractive index: r²SCAN, on the structure from r²SCAN, of the electrons alone, at long wavelengths"], "in_general": "Perturbation theory in the chosen functional, with no U, gives the electrons' response to a uniform field, with local fields and exchange and correlation. The structure and magnetic order stay the ground state's, so a difference between functionals is the electrons' alone. Against about 20 crystals' measurements, the mean permittivity in PBEsol was typically 10% high, in r²SCAN 4% high and in HSE06 2% off, more at narrow gaps. Our DFT code, or in a repeat VASP, gives the permittivity and the Born charges, and our own scripts impose the crystal's symmetry and the charges' sum rule, and take square roots for the indices."}, "notes": ["Our DFT code calculated the response to a field by perturbation theory in r²SCAN, on the structure from r²SCAN."], "values": {"electronic_permittivity_in_r²SCAN": 3.52, "refractive_index_in_r²SCAN": 1.877, "birefringence_in_r²SCAN": 0}, "structure": {"cell": {"a": 4.795}, "sites": [["Ca", "4a", 0, 0, 0], ["O", "4b", 0.5, 0.5, 0.5]], "relaxed_in": "r²SCAN", "starting_structure": "a measured one from the Crystallography Open Database"}, "notes_on_the_results": {"notes": ["Electronic permittivity ε∞, with the ions held: 3.52. Well below the gap and above the vibrations, the mean gives a refractive index of 1.877.", "Born charges in e, as means over directions: Ca +2.33, O −2.33."]}, "run_times": {"this_calculation": ["Our DFT code, r²SCAN single point (2 atoms, 7×7×7 k-mesh): 3 s on 4 vCPUs (Intel Xeon).", "Our DFT code, r²SCAN DFPT permittivity and Born charges with their ground state (2 atoms, 7×7×7 k-mesh, 8×8×8 k-mesh for the field's response in a reduced basis): 10 s on 4 vCPUs (Intel Xeon).", "Together these used 52 vCPU-seconds."]}}